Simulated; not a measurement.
{"material": "amorphous Hf₅₅Sr₂₅La₂₀ oxide", "family": "amorphous high-κ oxides", "design": {"base": "Hf", "second": "Sr", "second_percent": 25, "third": "La", "third_percent": 20, "fourth": null, "fourth_percent": 0, "nitrogen": 0}, "nominal_atomic_percent": {"Hf": 20.75, "La": 7.55, "O": 62.26, "Sr": 9.43}, "method": "One cell of this glass, which learned potentials quenched from the melt and DFT then relaxed. One cell's values scatter about the glass's. Springs kept the hot anions from pairing. So fast a quench leaves more disorder than a real glass has, and the composition may really crystallise or unmix. VASP then calculated the cells in r²SCAN+rVV10 at one k-point, without spin. A cell counts as relaxed if no force is over 0.15 eV/Å. A learned potential proposes how the ions follow a strain or a field, and directions in which it slides are pinned. That can leave one cell's modulus a fifth too high. The moduli are Voigt's averages, an upper bound. Neighbours are counted within 1.32 times the cation's usual distance to its three nearest anions, and their means are over the cations. The mean bond length averages each kind of bond's median. The formation energy is from the elements' crystals and molecules, whose runs had their own cutoff and k-meshes, with no correction. The electrons' responses are plain r²SCAN's. The spectrum is of independent electrons on a finer mesh, with the empty bands raised by HSE06's shift. Tauc's line is fitted where α is 30,000 to 200,000 per cm, and no gap is given where it ends well below the cells' lowest transitions. The index is at 633 nm, from ε∞ in a finite field, with that spectrum's dispersion.", "check_against_measurements": {"summary": "Against measurements on dense films and bulk glasses of oxides and oxynitrides, this method's mean error, and its root-mean-square error in a change, were: density 1% low and 5% (45 cases); Young's modulus 18% low and 21% (29 cases); index 1% high and 3% (34 cases); dielectric constant κ 3% low and 37% (76 cases); Tauc gap 13% low and 23% (31 cases, and 1 with no value). Over amorphous materials of all sorts, they were 1% high and 2% for 50 bond lengths, and 1% high and 13% for 53 coordination numbers. No formation energy or thermal conductivity was compared.", "properties": {"density": {"bar": "met", "least_change_taken_as_resolved": "12%"}, "Young's modulus": {"bar": "missed, with an error in a change of 21% (23% among films), against a bar of 11% and 64% for predicting no change", "least_change_taken_as_resolved": "26%"}, "refractive index": {"bar": "missed, with an error in a change of 4.1% among films, against a bar of 3.5% and 19% for predicting no change", "least_change_taken_as_resolved": "7%"}, "dielectric constant κ": {"bar": "missed, with an error in a change of 37% (45% among films), against a bar of 15% and 90% for predicting no change", "least_change_taken_as_resolved": "57%"}, "Tauc gap": {"bar": "missed, with an error in a change of 23%, against a bar of 9% and 39% for predicting no change", "least_change_taken_as_resolved": "26%"}, "mean bond length": {"bar": "missed, with an error in a change of 2.7% among films, against a bar of 2% and 22% for predicting no change", "least_change_taken_as_resolved": "4%"}, "mean coordination number": {"bar": "missed, with an error in a change of 13% (15% among films), against a bar of 10% and 69% for predicting no change", "least_change_taken_as_resolved": "17%"}}}, "atoms_in_the_cell": {"Hf": 21, "La": 6, "O": 60, "Sr": 9}, "density_g_per_cm3": 7.658, "youngs_modulus_gpa": 116.333, "mean_coordination": 6.361, "mean_bond_length_angstrom": 2.294, "formation_energy_ev_per_atom": -3.664, "static_dielectric_constant": 20.32, "refractive_index": 2.002, "tauc_gap_ev": 5.672, "bulk_modulus_gpa": 108.933, "shear_modulus_gpa": 43.999, "electronic_dielectric_constant": 3.899, "hse06_gap_between_levels_at_gamma_ev": 5.376, "failures": [], "structure_from_the_learned_potential": {"cubic_cell_side_angstrom": 11.129, "positions_angstrom": {"Hf": [[1.756, 7.831, 7.682], [1.895, 1.848, 1.516], [5.574, 10.628, 0.935], [5.174, 7.24, 6.738], [6.263, 5.738, 9.465], [7.582, 5.146, 2.365], [9.86, 0.109, 0.858], [4.612, 6.938, 1.274], [6.201, 10.599, 6.543], [8.792, 1.697, 7.058], [5.637, 2.921, 6.783], [4.048, 1.045, 3.835], [4.808, 3.239, 0.738], [2.904, 4.82, 7.233], [7.855, 9.792, 9.942], [4.113, 8.819, 9.641], [8.958, 6.578, 10.987], [8.917, 4.451, 5.125], [10.001, 8.65, 2.601], [10.336, 3.486, 2.098], [3.054, 10.866, 6.69]], "La": [[8.701, 7.9, 6.886], [10.549, 5.076, 8.382], [0.975, 2.831, 5.191], [6.83, 8.179, 3.672], [7.975, 2.726, 10.267], [4.455, 4.937, 4.028]], "O": [[8.795, 8.127, 9.617], [6.888, 6.605, 7.642], [10.102, 0.205, 6.989], [4.43, 9.284, 7.558], [4.172, 5.111, 0.508], [1.787, 5.945, 8.586], [0.409, 2.025, 2.939], [4.967, 5.041, 6.444], [4.822, 0.871, 7.09], [10.823, 4.598, 3.763], [3.186, 6.582, 2.63], [0.705, 3.545, 0.764], [2.406, 4.616, 5.243], [4.625, 6.902, 8.862], [4.569, 10.508, 5.021], [9.184, 1.974, 1.23], [1.829, 9.331, 6.146], [9.855, 2.64, 5.622], [10.465, 9.265, 0.676], [9.338, 8.501, 4.546], [0.754, 8.455, 3.12], [5.955, 6.29, 2.614], [7.521, 3.581, 6.252], [10.961, 7.966, 7.558], [6.642, 8.692, 5.957], [7.486, 0.666, 5.664], [5.099, 8.874, 2.017], [8.716, 7.197, 1.878], [6.981, 1.954, 8.183], [2.101, 9.023, 9.183], [3.017, 6.857, 6.459], [4.978, 7.249, 4.752], [2.347, 0.882, 5.178], [6.178, 3.72, 2.124], [7.484, 10.12, 8.028], [5.58, 0.446, 2.722], [6.656, 6.592, 0.05], [9.225, 0.189, 10.035], [2.112, 0.526, 8.205], [5.969, 9.313, 10.314], [3.512, 2.752, 2.529], [8.524, 3.58, 3.304], [0.659, 0.612, 0.314], [10.773, 6.206, 10.458], [7.836, 5.92, 4.258], [9.649, 10.65, 2.834], [3.275, 7.757, 0.007], [4.004, 3.312, 7.977], [5.905, 3.865, 10.101], [2.71, 0.183, 2.459], [9.951, 5.756, 6.262], [3.868, 10.497, 10.875], [4.974, 2.565, 4.911], [8.975, 4.703, 0.943], [7.654, 10.437, 0.846], [9.714, 2.773, 8.626], [8.296, 5.249, 9.521], [5.836, 1.456, 0.171], [1.195, 3.668, 7.441], [3.034, 2.453, 11.033]], "Sr": [[0.76, 6.471, 4.654], [11.105, 10.238, 8.831], [7.692, 1.353, 3.286], [11.039, 10.541, 4.957], [1.855, 5.651, 0.046], [4.369, 1.311, 9.372], [1.828, 9.564, 0.851], [1.007, 2.24, 9.42], [3.22, 8.711, 3.938]]}}, "structure_relaxed_by_dft": {"cubic_cell_side_angstrom": 11.114, "positions_angstrom": {"Hf": [[1.75, 7.825, 7.685], [1.885, 1.832, 1.516], [5.572, 10.607, 0.933], [5.173, 7.23, 6.719], [6.252, 5.713, 9.431], [7.58, 5.134, 2.371], [9.829, 0.102, 0.855], [4.624, 6.931, 1.261], [6.178, 10.588, 6.524], [8.773, 1.692, 7.052], [5.627, 2.921, 6.768], [4.041, 1.043, 3.817], [4.802, 3.228, 0.743], [2.909, 4.825, 7.225], [7.835, 9.784, 9.919], [4.112, 8.816, 9.616], [8.93, 6.581, 10.97], [8.911, 4.443, 5.127], [9.991, 8.633, 2.592], [10.325, 3.48, 2.092], [3.044, 10.863, 6.671]], "La": [[8.697, 7.902, 6.863], [10.536, 5.077, 8.379], [0.985, 2.85, 5.178], [6.818, 8.167, 3.668], [7.975, 2.714, 10.261], [4.453, 4.915, 4.001]], "O": [[8.783, 8.126, 9.593], [6.887, 6.595, 7.623], [10.058, 0.172, 6.977], [4.418, 9.285, 7.55], [4.171, 5.096, 0.512], [1.789, 5.951, 8.584], [0.395, 2.005, 2.937], [4.972, 5.029, 6.438], [4.806, 0.887, 7.075], [10.813, 4.604, 3.748], [3.178, 6.564, 2.607], [0.718, 3.533, 0.759], [2.421, 4.618, 5.229], [4.615, 6.884, 8.831], [4.543, 10.491, 5.026], [9.169, 1.969, 1.23], [1.812, 9.328, 6.143], [9.847, 2.62, 5.608], [10.44, 9.239, 0.668], [9.327, 8.483, 4.533], [0.763, 8.447, 3.102], [5.957, 6.284, 2.6], [7.519, 3.573, 6.257], [10.939, 7.945, 7.579], [6.616, 8.68, 5.945], [7.463, 0.668, 5.646], [5.085, 8.857, 2.02], [8.694, 7.181, 1.883], [6.967, 1.947, 8.174], [2.09, 9.021, 9.186], [3.015, 6.859, 6.448], [4.961, 7.223, 4.737], [2.342, 0.902, 5.161], [6.157, 3.708, 2.154], [7.451, 10.121, 8.015], [5.583, 0.409, 2.739], [6.627, 6.591, 0.032], [9.19, 0.211, 10.025], [2.11, 0.53, 8.201], [5.956, 9.291, 10.312], [3.496, 2.737, 2.541], [8.53, 3.575, 3.304], [0.656, 0.6, 0.308], [10.755, 6.202, 10.471], [7.815, 5.906, 4.267], [9.623, 10.626, 2.83], [3.287, 7.746, 11.106], [4.0, 3.318, 7.985], [5.895, 3.846, 10.108], [2.707, 0.16, 2.451], [9.953, 5.746, 6.258], [3.87, 10.486, 10.855], [4.979, 2.555, 4.895], [8.969, 4.697, 0.939], [7.654, 10.411, 0.852], [9.704, 2.76, 8.61], [8.284, 5.248, 9.506], [5.842, 1.445, 0.192], [1.199, 3.682, 7.426], [3.044, 2.428, 11.028]], "Sr": [[0.769, 6.477, 4.643], [11.088, 10.239, 8.826], [7.67, 1.368, 3.281], [11.031, 10.563, 4.93], [1.859, 5.663, 0.066], [4.381, 1.311, 9.358], [1.829, 9.541, 0.835], [1.029, 2.255, 9.41], [3.216, 8.696, 3.923]]}}, "run_times": ["melt and quench on the learned potential PET-MAD-S 1.6 (with VASP's single points, to correct its pressure), 6 runs (96 to 103 atoms): 7,459 to 9,236 s each on 4 vCPUs (AMD EPYC, Intel Xeon).", "r²SCAN+rVV10 relaxation in VASP, 6 runs (96 to 103 atoms): 685 to 2,712 s each on 16 vCPUs (AMD EPYC).", "r²SCAN response to a field in VASP, 4 runs (96 to 103 atoms): 2,428 to 4,206 s each on 16 vCPUs (AMD EPYC).", "r²SCAN+rVV10 force constants in VASP, 4 runs (96 to 103 atoms): 793 to 4,722 s each on 16 vCPUs (AMD EPYC, Intel Xeon).", "r²SCAN+rVV10 elastic constants in VASP, 6 runs (96 to 103 atoms): 1,624 to 4,011 s each on 16 vCPUs (AMD EPYC).", "HSE06 levels in VASP, 4 runs (96 to 103 atoms): 426 to 1,035 s each on 16 vCPUs (AMD EPYC).", "r²SCAN optical spectrum in VASP, 4 runs (96 to 103 atoms): 1,130 to 2,276 s each on 16 vCPUs (AMD EPYC).", "r²SCAN response to a field in VASP (again, by damped steps, as the Born charges had missed their sum rule) (103 atoms): 1,940 s on 16 vCPUs (Intel Xeon)."]}